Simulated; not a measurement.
{"formula": "Ce6Mg23Si", "space_group": "Fm-3m", "property": "a calculation that gave no result", "of": {"calculation": "harmonic phonons", "settings": {"functional": "r2SCAN", "listed": true, "wide": true}}, "method": {"name": "harmonic phonons, for the crystal as relaxed in r²SCAN", "program": "dft"}, "notes": ["The remaining notes are on the crystal's structure and ground state.", "r²SCAN leaves the 4f electron of trivalent Ce at the Fermi level, which can make an insulator a metal. A partly filled 4f shell has several states in r²SCAN, and a calculation can end in one that is up to 0.1 eV per atom above the lowest.", "r²SCAN can give a metal moments that are too large, or that the real one lacks, and can choose the wrong order."], "caution": "The crystal's structure or ground state is in some doubt; see the notes after the results.", "structure": {"cell": {"a": 14.574}, "sites": [["Ce", "24e", 0.2962, 0, 0], ["Mg", "4a", 0, 0, 0], ["Mg", "24d", 0, 0.25, 0.25], ["Mg", "32f", 0.122, 0.122, 0.122], ["Mg", "32f", 0.3284, 0.3284, 0.3284], ["Si", "4b", 0.5, 0.5, 0.5]], "relaxed_in": "r²SCAN", "starting_structure": "a measured one from the Crystallography Open Database"}, "ground_state": {"method": "r²SCAN", "program": "dft", "energy_above_hull_meV_per_atom": 0, "magnetic_order": "ferromagnetic", "kind_of_order_is_decided_in_this_method": false}, "notes_on_the_results": {"notes": ["It was stopped before it finished.", "The remaining notes are on the crystal's structure and ground state.", "The magnetic order is undecided, since the lowest states are too close to rank with confidence."]}, "run_times": {"this_calculation": ["r²SCAN single point, with its SCF unconverged, 7 runs (30 atoms, 128 k-points, spin-polarised): 46 min to 2.3 h each on 16 vCPUs (Intel Xeon), summing to 9.8 h.", "r²SCAN single point, with its SCF unconverged, 21 runs (60 atoms, 64 k-points, spin-polarised): 74 min to 2.5 h each on 32 vCPUs (Intel Xeon), summing to 41 h.", "r²SCAN single point, 7 runs (30 atoms, 128 k-points, spin-polarised): 2.0 to 88 min each on 16 vCPUs (Intel Xeon), summing to 6.3 h.", "r²SCAN single point, 3 runs (60 atoms, 64 k-points, spin-polarised): 65 to 71 min each on 32 vCPUs (Intel Xeon), summing to 3.4 h.", "Together these used 1673 vCPU-hours."]}}